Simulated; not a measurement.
{"formula": "SrMgAl", "space_group": "Imma", "property": "plasma frequency and Fermi velocity", "method": {"name": "r²SCAN", "program": "The DFT code and BoltzTraP2 26.3.1", "known_error": "In our tests on 28 metals, its plasma frequencies missed the measured ones by 13% in the median and were mostly too high, most of all in the magnets Fe and FeSn, at 1.7 and 2.6 times the measured."}, "notes": ["BoltzTraP2 interpolated the bands from 3736 irreducible k-points. The sums over the Fermi surface are at 300 K, without spin–orbit coupling. The plasma frequency is Drude's, unscreened. All electrons are taken to have one mean free path λ, which isn't calculated. Correlations that make electrons heavier are left out."], "values": {"plasma_frequency_eV": 4.65, "rms_fermi_velocity_1e5_m_per_s": 6.14, "resistivity_times_mean_free_path_1e-16_ohm_m2": 14.8, "lowest_plasma_frequency_eV": 3.96, "highest_plasma_frequency_eV": 5.54, "resistivity_times_mean_free_path_along_best_axis_1e-16_ohm_m2": 11.3, "resistivity_times_mean_free_path_along_worst_axis_1e-16_ohm_m2": 18.5}, "structure": {"cell": {"a": 6.167, "b": 6.121, "c": 8.571}, "sites": [["Sr", "4e", 0, 0.25, 0.6193], ["Mg", "4a", 0, 0, 0], ["Al", "4c", 0.25, 0.25, 0.25]], "relaxed_in": "r²SCAN", "starting_structure": "a calculated one from the Alexandria database"}, "ground_state": {"method": "r²SCAN", "program": "dft", "energy_above_hull_meV_per_atom": 35, "magnetic_order": "none"}, "notes_on_the_results": {"notes": ["The plasma frequency is 5.54 eV along a, 4.31 along c and 3.96 along b, with a root mean square of 4.65. On their own k-mesh, these sums have 0.59 states per eV and atom at the Fermi level.", "The resistivity times λ is 11.3 × 10⁻¹⁶ Ω m² along a, 16.7 along c and 18.5 along b, with a harmonic mean of 14.8."]}, "run_times": {"this_property": ["r²SCAN single point with band energies (6 atoms, 300 k-points, bands at 95 k-points): 12 s on 4 vCPUs (AMD EPYC).", "r²SCAN single point with band energies, 9 runs (6 atoms, 300 k-points): from 7 s (bands at 512 k-points) to 19 s (bands at 1,868 k-points) on 16 vCPUs (AMD EPYC), summing to 99 s.", "BoltzTraP2, band interpolation and Boltzmann transport, 4 runs (6 atoms, 5 bands): from 6 s (216 irreducible k-points) to 13 s (1,331 irreducible k-points) on 4 vCPUs (AMD EPYC), summing to 38 s.", "BoltzTraP2, band interpolation and Boltzmann transport (6 atoms, 5 bands, 3,736 irreducible k-points): 53 s on 32 vCPUs (AMD EPYC).", "Together these used 58 vCPU-minutes."]}}